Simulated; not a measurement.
{"formula": "LaF3", "space_group": "P6_3cm", "property": "large polarons", "method": {"name": "r²SCAN, by Fröhlich's model and Feynman's solution of it, from the band masses, the Born charges and the vibrations at Γ", "program": "dft", "known_error": "In our tests on six simple semiconductors and halides, the electrons' coupling lay within 20% of the value that follows from measurements in five (listed by Devreese, arXiv:cond-mat/0004497) and was half of it in CuCl (whose measured phonon we took from memory), and holes, edges of d or f bands and compounds of Pb, Bi or Po weren't tested."}, "notes": ["Masses are in electron masses, at the polar phonons' energy from each band edge, and α is the Fröhlich coupling. The model leaves out short-range forces, which can trap a carrier whatever its α.", "The remaining notes are on the crystal's structure and ground state.", "The gap of a halide in r²SCAN is typically 25 to 35% too narrow, by our tests."], "caution": "Some of these results are doubtful; see the notes after them.", "structure": {"cell": {"a": 7.179, "c": 7.348}, "sites": [["La", "6c", 0.3267, 0, 0], ["F", "2a", 0, 0, 0.0716], ["F", "4b", "1/3", "2/3", 0.4537], ["F", "6c", 0.2802, 0, 0.3312], ["F", "6c", 0.3755, 0, 0.6686]], "relaxed_in": "r²SCAN", "starting_structure": "a calculated one from the Materials Project"}, "values": {"electron_frohlich_coupling": null, "electron_polaron_binding_meV": null, "electron_polaron_mass_m_e": null, "hole_frohlich_coupling": null, "hole_polaron_binding_meV": null, "hole_polaron_mass_m_e": null, "mean_longitudinal_polar_phonon_meV": null}, "ground_state": {"method": "r²SCAN", "program": "dft", "energy_above_hull_meV_per_atom": 0, "magnetic_order": "none"}, "notes_on_the_results": {"notes": ["A vibration at Γ is too near zero to tell whether the crystal would distort. It lies at 23i cm⁻¹, and its kinetic energy is 77% F and 23% La.", "ε∞ is 2.76. What follows is for the undistorted crystal, and leaves out any vibration that stays imaginary with the long wave's own field. By the others, 1/ε∞ − 1/ε₀, as a mean over directions, is 0.295. The longitudinal polar modes that screen most lie between 36 and 56 meV. Of all this, only ε∞ counts as a value.", "Electrons, at Γ: the conductivity mass is 22, and α uses ⟨√m⟩² = 26, over 4 bands. Summed over the polar modes, α is 24.92, and with a mean phonon of 50 meV the length √(ħ/2mω) is 1.7 Å. The polaron is bound by 3440 meV, and its mass is 320000. With the band's anisotropy, the coupling is taken to add to the polaron's mass as α = 29.67 would in a round band. The bands' mixing, which is left out, would make the polaron heavier. By direction and band, the masses run from about 14 to 580 or more, so one mass stands for them only roughly. The polaron's binding and mass are unsure, since so strongly coupled a carrier may well trap itself and hop, which a large polaron's model doesn't describe. None of these numbers for the electrons counts as a value, since the crystal may distort.", "Holes, at Γ: the conductivity mass is 2.0, and α uses ⟨√m⟩² = 2.5. Summed over the polar modes, α is 7.88, and with a mean phonon of 50 meV the length √(ħ/2mω) is 5.5 Å. The polaron is bound by 471 meV, and its mass is 440. With the band's anisotropy, the coupling is taken to add to the polaron's mass as α = 11.41 would in a round band. By direction and band, the masses run from about 0.67 to 5.8 or more, so one mass stands for them only roughly. The polaron's binding and mass are unsure, since so strongly coupled a carrier may well trap itself and hop, which a large polaron's model doesn't describe. None of these numbers for the holes counts as a value, since the crystal may distort."]}, "run_times": {"this_property": ["r²SCAN DFPT Γ-point phonons, permittivity and Born charges with their ground state (24 atoms, 48 k-points, further k-points of its own for the field's response): 70 s on 16 vCPUs (AMD EPYC).", "r²SCAN single point with band energies (24 atoms, 48 k-points, bands at 42 k-points): 13 s on 16 vCPUs (AMD EPYC).", "Together these used 22 vCPU-minutes."]}}